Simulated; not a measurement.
{"formula": "Mg2Sn3O8", "space_group": "P6_3mc", "property": "electric field gradients and quadrupole couplings", "method": {"name": "r²SCAN", "program": "dft", "known_error": "In our tests on 74 crystals, 83 quadrupole couplings of various elements lay typically 10% from the measured ones, and within 25% four times in five, though small ones can be far off."}, "notes": ["The gradients are for atoms at rest. Vzz is the tensor's principal value of largest size. A coupling is the size of eQVzz/h, for the isotope's tabulated quadrupole moment Q (Stone, IAEA, INDC(NDS)-0833, 2021). A site's number counts its element's sites in the structure's order.", "Spin–orbit coupling is left out, which can move the gradients at and beside Sn. In our tests it moved some heavy elements' by next to nothing, and Bi's in Bi₂Se₃ by over half.", "The remaining notes are on the crystal's structure and ground state.", "The gap in r²SCAN is typically 20 to 30% too narrow, by our tests."], "caution": "The crystal's structure or ground state is in some doubt; see the notes after the results.", "structure": {"cell": {"a": 6.245, "c": 9.33}, "sites": [["Mg", "2b", "1/3", "2/3", 0], ["Mg", "2b", "1/3", "2/3", 0.3733], ["Sn", "6c", 0.1644, 0.8356, 0.6597], ["O", "2a", 0, 0, 0.0455], ["O", "2b", "1/3", "2/3", 0.7798], ["O", "6c", 0.1692, 0.8308, 0.2618], ["O", "6c", 0.4817, 0.5183, 0.5326]], "relaxed_in": "r²SCAN", "starting_structure": "a calculated one from the Materials Project"}, "values": {"sites": {"Mg1": {"Vzz_1e21_V_per_m2": 1.47, "asymmetry": 0.0, "Vzz_axis": "along c (towards a neighbouring O)", "isotope": "25Mg", "quadrupole_coupling_size_MHz": 7.05, "highest_NQR_line_MHz": 2.12}, "Mg2": {"Vzz_1e21_V_per_m2": 0.074, "asymmetry": 0.0, "Vzz_axis": "along c", "isotope": "25Mg", "quadrupole_coupling_size_MHz": 0.357, "highest_NQR_line_MHz": 0.107}, "Sn": {"Vzz_1e21_V_per_m2": 10.6, "asymmetry": 0.26}, "O1": {"Vzz_1e21_V_per_m2": -5.09, "asymmetry": 0.0, "isotope": "17O", "quadrupole_coupling_size_MHz": 3.15, "highest_NQR_line_MHz": 0.945}, "O2": {"Vzz_1e21_V_per_m2": -2.47, "asymmetry": 0.0, "isotope": "17O", "quadrupole_coupling_size_MHz": 1.53, "highest_NQR_line_MHz": 0.458}, "O3": {"Vzz_1e21_V_per_m2": -8.33, "asymmetry": 0.64, "isotope": "17O", "quadrupole_coupling_size_MHz": 5.16, "highest_NQR_line_MHz": 1.45}, "O4": {"Vzz_1e21_V_per_m2": -5.44, "asymmetry": 0.5, "isotope": "17O", "quadrupole_coupling_size_MHz": 3.37, "highest_NQR_line_MHz": 0.968}}}, "ground_state": {"method": "r²SCAN", "program": "dft", "energy_above_hull_meV_per_atom": 67, "magnetic_order": "none"}, "notes_on_the_results": {"notes": ["The remaining notes are on the crystal's structure and ground state.", "Learned potentials relaxed some other structures of this formula and put them higher, and DFT didn't calculate them, so one may still be lower."]}, "run_times": {"this_property": ["r²SCAN single point with electric field gradients (26 atoms, 144 k-points): 19 s on 4 vCPUs (AMD EPYC)."]}}